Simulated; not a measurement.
{"formula": "C11H10CrO3", "space_group": "P2_1/m", "property": "spin–orbit splittings at the band edges", "method": {"name": "r²SCAN with spin–orbit coupling", "program": "dft", "known_error": "In our tests on 11 semiconductors with no atom heavier than tellurium, r²SCAN's split-off energies were typically 5% under the measured ones (in Carrier and Wei, arXiv:cond-mat/0403409), while its gaps are usually too narrow, and its spin splittings have had only one test against measurement (Sakano et al., arXiv:1205.3005)."}, "notes": ["The bands, and so the gap, were made self-consistent with spin–orbit coupling, with no atom moved.", "The crystal has an inversion, which with time reversal keeps every level twofold, so no band's spins are split.", "Coordinates of k are in the reciprocal axes of the conventional cell.", "The remaining notes are on the crystal's structure and ground state.", "In a crystal of molecules, the gap in r²SCAN+rVV10 was typically 35 to 45% narrower than by G₀W₀ in our tests."], "structure": {"cell": {"a": 5.987, "b": 12.595, "c": 6.636, "beta": 98.72}, "sites": [["Cr", "2e", 0.0681, 0.25, 0.0038], ["H", "2e", 0.3884, 0.25, 0.4048], ["H", "2e", 0.5884, 0.25, 0.0751], ["H", "4f", 0.1621, 0.5122, 0.2258], ["H", "4f", 0.2147, 0.5789, 0.8447], ["H", "4f", 0.2004, 0.0217, 0.4873], ["H", "4f", 0.4055, 0.0588, 0.3369], ["C", "2e", 0.2122, 0.25, 0.3366], ["C", "2e", 0.7613, 0.25, 0.1512], ["C", "2e", 0.8719, 0.25, 0.7654], ["C", "4f", 0.1015, 0.1519, 0.289], ["C", "4f", 0.1274, 0.6528, 0.8028], ["C", "4f", 0.2244, 0.0494, 0.336], ["C", "4f", 0.2425, 0.1518, 0.9032], ["O", "2e", 0.7415, 0.25, 0.6174], ["O", "4f", 0.3624, 0.0912, 0.8412]], "relaxed_in": "r²SCAN+rVV10", "starting_structure": "a measured one from the Crystallography Open Database"}, "values": {"r²SCAN_gap_without_the_coupling_eV": 3.25, "r²SCAN_gap_with_the_coupling_eV": 3.25, "valence_top_at": "zone-boundary point k = (0.5, 0, −0.5)", "conduction_bottom_at": "zone-boundary point k = (0.5, 0, −0.5)", "valence_spin_splitting_meV": 0, "valence_spin_splitting_coefficient_α_eV_Å": 0, "conduction_spin_splitting_meV": 0, "conduction_spin_splitting_coefficient_α_eV_Å": 0}, "ground_state": {"method": "r²SCAN+rVV10", "program": "dft", "energy_above_hull_meV_per_atom": 266, "magnetic_order": "none"}, "notes_on_the_results": {"notes": ["Without the coupling, neither edge is a threefold level that lies clear of the other bands, so no split-off energy is given.", "The remaining notes are on the crystal's structure and ground state.", "Its volume ends 5% smaller than in the measured structure from which it began. The calculation leaves out thermal and zero-point expansion."]}, "run_times": {"this_property": ["r²SCAN single point, 2 runs (50 atoms): 8 s (20 k-points) and 13 s (80 k-points) on 16 vCPUs (AMD EPYC).", "r²SCAN single point with band energies, 3 runs (50 atoms, 20 k-points): from 7 s (bands at 10 k-points) to 26 s (bands at 79 k-points) on 16 vCPUs (AMD EPYC), summing to 43 s.", "r²SCAN+SOC single point with band energies (50 atoms, 20 k-points, with a search for the band edges over many further k-points): 30 s on 16 vCPUs (AMD EPYC).", "Together these used 25 vCPU-minutes."]}}